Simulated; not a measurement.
{"property": "adsorption energy", "adsorbate": "SiH2(NEt2)2", "adsorbate_name": "bis(diethylamino)silane", "adsorbate_formula": "C8H22N2Si", "surface": "bare Cu(111)", "series": ["Adsorption of the disubstituted silanes, SiH2X2, on bare Cu(111), changing the group X", "Adsorption of SiH2(NEt2)2 on the close-packed faces of bare metals, changing the metal", "Adsorption of SiH2(NEt2)2 on the metals, nitrides and oxides that meet in selective deposition, changing the surface"], "definition": "The energy of the slab with one adsorbate, less those of the relaxed clean slab and the free adsorbate, so that a negative one means binding. It has no zero-point, thermal or spin–orbit term.", "method": "Plane-wave PAW DFT, with a dipole correction and Gaussian smearing of 0.2 eV, extrapolated to none. r²SCAN+rVV10 relaxed the slabs at a cutoff of 570 eV with a shifted 2×2 mesh, and their energies are single points with a shifted 3×3 mesh. rev-vdW-DF2 and vdW-DF2 each relaxed the lowest structure and its references again, with no search of its own (so a looser form may be lower in it) and with the slab scaled to its own lattice, at 510 eV (570 for vdW-DF2). The free adsorbate is in a box, at Γ with 0.01 eV of smearing, relaxed from a conformer that the learned potential OrbMol chose. The DFT code's cutoffs are the middle of a smooth edge, and its single points have its search for lower electronic states. The slab's runs have no spin.", "slab": "The slab was cut from the bulk crystal, with 4 atomic layers. The lowest 2 are held at the bulk's places. Its pattern was then repeated in a wider cell. Its cell has 108 Cu, and one adsorbate on one side, which is 0.67 per nm².", "search": "The learned potential PET-MAD with D3 and another learned potential proposed poses from 240 starts and 48 further moves. DFT took a few steps in 10 trials, and went on to relax 5. The search was for the whole molecule, and didn't look for its reactions, whose products may lie much lower. Starts were put in contact, so a barrier may lie between the gas and a structure here.", "known_errors": "Against 16 measured energies of NH₃ and small organic molecules on Cu, Ag, Au and Pt, r²SCAN+rVV10 failed our check. It missed them by 0.22 eV on average (31% of their mean), always binding too strongly, and changes between like cases by 0.22 eV (42%). The other methods' errors in the energies were 11% in rev-vdW-DF2, 34% in vdW-DF2 and 55% in RPBE (4 cases). None of those adsorbates had Si. Against the RPA on its own structures, on Cu, Ru, Mo and TiN, r²SCAN+rVV10 bound molecules more strongly by 0.42 eV on average (44%, in 38 cases), and atoms and radicals by 0.45 eV (12%, in 17). rev-vdW-DF2 did so by 21% and 13%. In 70 random cases, two searches that were at least as thorough as this one differed by over 0.05 eV in five (by up to 1.2 eV, or about 50%), and in a sixth only one of them found a minimum with the molecule whole. So a lower structure is missed in a few per cent or more. In 25 cases, 1.3 to 2 times the area moved the energy by 0.02 eV on average (1%), and 0.19 at most. On ten metallic faces two more held layers moved CO's and O's energies by 0.06 eV on average (2%), and by 0.13 at most.", "adsorption_energy_eV": {"r²SCAN+rVV10": -1.8, "rev-vdW-DF2": -1.3, "vdW-DF2": -0.66}, "agreement": "The 3 functionals agree on the sign. They span 1.14 eV, or 63% of r²SCAN+rVV10's value.", "log10_of_the_desorption_rate_per_s": {"about": "Only an estimate, which takes the binding energy for the barrier. Its prefactor of 1e16 per second is assumed, and could be off by two or three powers of ten. Each 0.1 eV of error in the energy is about another, and r²SCAN+rVV10 mostly binds too strongly, so the true rate is probably higher, and may lie outside the range. A reaction may come first.", "150 °C": {"r²SCAN+rVV10": -5, "range_over_the_functionals": [-5, 8]}, "300 °C": {"r²SCAN+rVV10": 0, "range_over_the_functionals": [0, 10]}}, "in_r²SCAN+rVV10": {"geometry": {"about": "A bond here is a distance within 0.4 Å of the sum of two covalent radii, or 0.3 Å with H.", "binding": "Its Si is bonded to 2 Cu of the surface; 2 of its H are each bonded to 1 Cu of the surface; 1 of its N is bonded to 1 Cu of the surface.", "bonds_to_the_surface": {"adsorbate Si (which had bonds to 2 H and 2 N) to surface Cu": {"ang": [2.34, 2.36], "bond_index_ICOBI": [0.22, 0.21]}, "adsorbate H (which had bonds to 1 Si) to surface Cu": {"ang": [1.64, 1.64], "bond_index_ICOBI": [0.1, 0.1]}, "adsorbate N (which had bonds to 2 C and 1 Si) to surface Cu": {"ang": [2.24], "bond_index_ICOBI": [0.15]}}, "height_of_its_lowest_Si_over_the_outermost_Cu_ang": 1.98, "its_most_changed_bonds_free_and_adsorbed_ang": {"Si–H": [[1.491, 1.633], [1.489, 1.627]], "Si–N": [[1.711, 1.79], [1.713, 1.714]], "C–N": [[1.455, 1.487], [1.458, 1.482], [1.455, 1.464], [1.457, 1.465]]}, "angles_free_and_adsorbed_deg": {"at its bonded N": [[115.8, 119.7, 124.4], [112.3, 115.1, 116.9]]}, "largest_move_in_the_slab_but_for_H_ang": {"Cu": 0.18}, "shortest_distance_to_its_periodic_images_ang": 5.23}, "parts_of_the_energy_eV": {"straining_the_slab": 0.14, "straining_the_adsorbate": 1.15, "between_its_periodic_images_without_the_slab": -0.01, "joining_the_two_in_those_shapes": -3.08}, "rVV10's_term_within_the_whole_eV": -0.91, "bader_charges_e": {"net_on_the_adsorbate's_atoms": -0.01, "at_its_closest_bonds_before_and_after": {"adsorbate Si (which had bonds to 2 H and 2 N)": [3.02, 2.64], "adsorbate H (which had bonds to 1 Si)": [-0.72, -0.58], "adsorbate N (which had bonds to 2 C and 1 Si)": [-1.55, -1.44], "surface Cu": [-0.03, -0.01]}}, "dipole_of_the_free_adsorbate_debye": 1.08, "work_function_clean_and_covered_eV": [4.94, 3.81], "d_band_centre_of_the_clean_site_from_the_fermi_level_eV": {"Cu": -2.6}, "other_relaxed_structures": [{"binding": "It is split into C8H21N2Si (bonded to the surface's Cu) and H (bonded to the surface's Cu). Within the adsorbate 1 Si–H bond opened.", "energy_from_the_same_zero_eV": -1.75}], "structure": {"about": "In Å, from the slab's nearest atom, with z along the outward normal.", "cell_ang": [[13.081, 0.0, 0.0], [-6.541, 11.329, 0.0], [0.0, 0.0, 30.0]], "adsorbate": ["Si 0.18 1.32 1.95", "H 0.11 2.91 1.60", "H 0.15 -0.28 1.61", "C 2.14 2.78 4.40", "C 2.47 2.56 2.93", "N 1.92 1.32 2.35", "C 2.41 0.10 3.05", "C 3.91 0.03 3.21", "H 1.06 2.77 4.55", "H 2.59 2.02 5.04", "H 2.53 3.75 4.72", "H 2.08 3.40 2.34", "H 3.56 2.57 2.77", "H 1.93 0.03 4.03", "H 2.07 -0.76 2.46", "H 4.29 0.77 3.93", "H 4.43 0.20 2.26", "H 4.19 -0.96 3.57", "C -2.05 2.81 4.88", "C -1.93 2.45 3.40", "N -1.05 1.31 3.14", "C -1.41 0.06 3.83", "C -2.83 -0.41 3.57", "H -1.07 3.01 5.32", "H -2.52 2.02 5.46", "H -2.66 3.71 4.98", "H -2.93 2.26 2.99", "H -1.54 3.31 2.85", "H -0.71 -0.71 3.50", "H -1.24 0.18 4.91", "H -3.58 0.29 3.95", "H -3.00 -0.53 2.50", "H -2.99 -1.38 4.05"], "nearest_atoms_of_the_slab": ["Cu 0.00 0.00 0.00", "Cu -0.01 2.60 0.00", "Cu 2.26 1.30 0.13", "Cu 4.41 0.02 -0.06", "Cu 2.24 3.87 -0.08", "Cu 2.24 -1.27 -0.08", "Cu 0.02 5.11 -0.06", "Cu -2.19 -1.25 -0.07", "Cu 0.02 -2.51 -0.06", "Cu -4.35 0.04 -0.04", "Cu 4.42 2.58 -0.06", "Cu -2.20 3.84 -0.06", "Cu -2.20 1.30 -0.05", "Cu 6.57 1.30 -0.04", "Cu -4.35 2.56 -0.04", "Cu 6.57 -1.22 -0.04", "Cu -4.35 -2.48 -0.04", "Cu 4.40 -2.49 -0.04", "Cu 4.40 5.09 -0.04", "Cu 2.21 6.35 -0.04", "Cu -0.70 3.82 -2.07", "Cu -0.70 -1.21 -2.07", "Cu 1.48 0.06 -2.03"]}}, "as_the_other_functionals_relaxed_it": {"rev-vdW-DF2": {"lattice_longer_by_percent": 1.3, "bond_from_its_Si_to_Cu_ang": 2.38}, "vdW-DF2": {"lattice_longer_by_percent": 5.4, "binding": "1 of its H is bonded to 1 Cu of the surface.", "bond_from_its_H_to_Cu_ang": 1.91}}, "orbital_levels_from_the_vacuum_eV": {"about": "An empty level within 1.2 eV of the vacuum is left out.", "r²SCAN+rVV10": {"free_adsorbate": {"highest_filled": -4.99}}}, "runs_below": "They are those on the slab with its adsorbate, and any that ran out of memory. The references' had like inputs, and are left out with their warnings. The first steps were stopped after six on purpose, which the DFT code can call a failure.", "run_times": ["relaxations with a learned potential, and not DFT (141 atoms): 45 s on one shared H100.", "search for poses with the learned potential PET-MAD-S 1.6.0 and D3 (141 atoms): 3,376 s on 16 vCPUs (AMD EPYC).", "r²SCAN+rVV10 first steps from several poses in the DFT code, 3 runs (141 atoms): 1,530 to 3,194 s each on 8 vCPUs (AMD EPYC).", "r²SCAN+rVV10 relaxation, 5 runs (141 atoms): 312 to 2,239 s each on 8 vCPUs (AMD EPYC).", "r²SCAN+rVV10 single point, 2 runs (141 atoms): 556 to 1,377 s each on 16 vCPUs (AMD EPYC).", "rev-vdW-DF2 relaxation (141 atoms): 1,491 s on 8 vCPUs (AMD EPYC).", "rev-vdW-DF2 single point (141 atoms): 219 s on 16 vCPUs (Intel Xeon).", "run in the DFT code that needed more memory: 164 s on 8 vCPUs (AMD EPYC).", "vdW-DF2 relaxation (141 atoms): 1,095 s on 16 vCPUs (AMD EPYC).", "vdW-DF2 single point (141 atoms): 149 s on 32 vCPUs (AMD EPYC)."]}